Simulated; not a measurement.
{"material": "amorphous SiO₂/largely crystalline HfO₂ with an oxide layer of 50% Al and 50% Zr", "family": "dipole layers between amorphous silica and largely crystalline hafnia", "design": {"dopant": "Al", "codopant": "Zr", "share": 50}, "added_cations_1e14_per_cm2": {"Al": 3.63, "Zr": 3.63}, "method": "Learned potentials made this structure. NEP89 quenched the two films, and PET-MAD relaxed them, and then, with every mass set to 25 u, melted the middle of the stack at 5000 K, held it at 3200 K for 4.5 ps, cooled it to 1400 K in 9 ps and then to 100 K, and relaxed it. r²SCAN at 500 eV (PAW, Γ point, dipole correction) then relaxed it for up to 12 steps, towards 0.12 eV/Å. Atoms tagged 0 stayed where the potentials put them, and those tagged 2 moved as one body. The undoped stacks' and crystalline oxides' values were calculated beforehand in the DFT code, with the same PAW files. A threshold shift is the vacuum step of a blank, which is the same stack with a layer of HfO₂, less this stack's.", "check_against_measurements": "This method missed its check: for six elements, differences between mean shifts were 0.32 V off, where 0.25 was allowed and predicting no change gives 0.44. That supports a large change's direction, and not its size. The other quantities are unchecked. Measured with Al alone, in other stacks: +40 mV for each 10¹⁴/cm² (Suarez-Segovia et al., IEEE Electron Device Letters), and +0.12 V for 0.56 nm of its oxide (Zheng et al., IEEE Transactions on Electron Devices, 2022). No measured shift was compared for Zr.", "limits": "There is no silicon channel, gate metal or fixed charge, and the layer was put at the interface by hand. The potentials have no explicit long-range electrostatics. PET-MAD's energies favour large dipoles more than r²SCAN's do, so it probably exaggerates differences between layers. The slab's free faces can set its gap. The melt's height is fixed by an assumed volume for each oxide, which the added thickness mostly repeats.", "note": "This is one small glass. Its step scatters from glass to glass by 0.6 to 1.2 V, depending on the layer, so only the mean of many is a prediction. A state's shares are as the DFT code divides it among the atoms, and another division would give other shares.", "zero_of_the_shifts": "The blank only adds HfO₂ to HfO₂, which should shift nothing, yet its vacuum step lies 0.26 ± 0.05 V from that of the stack with no layer, for an unknown cause. So the zero of these shifts is unsure by about that much, and those from the blank were mostly more negative than the measured ones.", "threshold_shift_of_all_cells_V": {"mean": 0.092, "standard_error": 0.076, "cells": 128, "mean_from_the_stack_with_no_layer": 0.357}, "r2SCAN": {"vacuum_step_hafnia_less_silica_eV": -1.611, "slab_gap_eV": 4.441, "highest_filled_state_shares": {"O": 0.95, "Si": 0.0, "Hf": 0.05, "Al": 0.0, "Zr": 0.0}, "lowest_empty_state_shares": {"O": 0.4, "Si": 0.0, "Hf": 0.54, "Al": 0.0, "Zr": 0.05}, "threshold_shift_V": 0.018, "largest_force_left_eV_per_angstrom": 0.097, "dopants": {"Al": {"effective_coordination_number": 4.17, "oxygen_bond_angstrom": 1.776, "share_of_its_oxygens_on_Si": 0.38, "share_of_its_oxygens_on_Hf": 0.69}, "Zr": {"effective_coordination_number": 4.9, "oxygen_bond_angstrom": 2.043, "share_of_its_oxygens_on_Si": 0.33, "share_of_its_oxygens_on_Hf": 0.78}}, "Si_O_Si_bridges": 41, "oxygens_on_one_Si": 14, "O_O_bonds": 0}, "structure_from_the_learned_potentials": {"cell_angstrom": [10.5, 10.5, 29.0], "elements": "O O O Si O Si O Si O O O Si Si O Si O Si O O Si O O O Si Si O O O Si Si O Si O Si O Si O Si O Si O O Si O Si O O O O Si O O O O O O O O O O Si O Si O Si O O O O O Si O O O O O Hf O Hf Hf Hf Hf O O O O Hf O O Hf O O Hf O O Hf O O Hf O O O Hf O O O O Hf O Hf Hf O O O Hf O Hf O Hf O Hf O O Hf O O O O O O O O O O Hf Hf O Hf O Hf O O Hf O Al Zr Zr O O Al Zr O O Al O O Zr O O O O Al O O O O", "tags": "0001011001011100000101101101110001101010100110110100101011000011010100011111211122112121222222122211211121212212221112121112222121121121221221121111111111111111111111", "positions_angstrom": [[5.747, 2.725, 7.741], [1.735, 3.892, 5.772], [0.318, 4.396, 7.919], [6.296, 3.047, 9.218], [6.294, 5.914, 7.601], [5.708, 2.99, 15.044], [2.621, 4.619, 9.658], [0.259, 4.372, 6.291], [9.318, 0.576, 5.511], [6.083, 4.554, 14.856], [5.131, 6.697, 5.505], [0.529, 7.774, 12.312], [1.023, 4.889, 9.332], [3.417, 4.189, 12.106], [8.843, 1.992, 6.171], [10.344, 5.91, 5.888], [7.461, 5.685, 8.703], [9.013, 8.357, 6.15], [1.593, 8.544, 7.875], [6.675, 9.496, 12.311], [6.5, 4.325, 5.55], [5.428, 8.605, 10.014], [1.966, 7.902, 13.11], [5.953, 2.95, 6.152], [1.431, 8.01, 9.453], [6.526, 7.854, 12.158], [3.918, 0.04, 8.737], [0.145, 4.241, 10.558], [10.361, 4.632, 12.13], [4.141, 8.923, 9.092], [9.634, 3.344, 5.681], [9.035, 6.769, 6.352], [1.346, 0.962, 8.543], [3.93, 4.674, 10.657], [4.06, 8.059, 14.659], [6.416, 5.857, 5.972], [0.556, 8.441, 10.795], [2.049, 9.017, 6.392], [6.973, 1.755, 9.852], [10.226, 0.905, 8.574], [7.142, 6.512, 10.038], [4.352, 7.884, 7.844], [3.193, 3.701, 6.5], [0.968, 6.494, 9.24], [5.891, 7.228, 10.77], [0.735, 9.336, 5.535], [2.91, 8.38, 9.987], [4.666, 6.15, 10.849], [9.304, 1.963, 7.74], [8.117, 1.04, 10.748], [8.743, 6.346, 7.925], [9.842, 10.011, 7.847], [5.693, 5.399, 19.708], [4.4, 3.028, 5.587], [7.398, 10.092, 11.008], [3.531, 5.275, 6.981], [5.08, 3.673, 10.083], [0.361, 6.169, 12.202], [7.236, 1.981, 5.836], [2.794, 10.474, 6.5], [9.833, 9.723, 6.247], [7.792, 6.409, 5.397], [2.711, 7.303, 14.409], [8.37, 1.782, 12.128], [3.943, 6.858, 6.608], [9.578, 0.895, 10.043], [7.516, 4.09, 9.02], [8.834, 4.574, 12.671], [2.828, 7.73, 5.794], [3.059, 2.506, 7.622], [2.815, 0.906, 7.852], [7.21, 10.408, 18.276], [2.411, 8.145, 19.94], [2.043, 0.284, 19.536], [4.444, 10.356, 18.753], [9.237, 3.972, 15.866], [0.462, 5.641, 23.172], [7.609, 2.799, 17.972], [5.805, 4.051, 18.09], [0.58, 1.661, 19.469], [2.213, 8.305, 22.068], [7.461, 5.642, 23.172], [4.255, 2.537, 14.429], [9.758, 9.22, 16.257], [7.462, 6.894, 21.589], [7.769, 9.948, 13.505], [9.211, 8.305, 22.071], [3.098, 2.223, 17.763], [7.459, 4.17, 21.785], [5.708, 3.054, 22.075], [0.46, 9.42, 21.785], [9.21, 4.494, 23.6], [7.462, 0.389, 23.178], [7.459, 1.643, 21.597], [7.479, 7.904, 17.898], [0.461, 0.388, 23.179], [5.716, 9.742, 23.6], [2.211, 4.492, 23.602], [9.224, 4.181, 18.051], [2.141, 2.856, 20.037], [7.464, 9.423, 21.781], [5.759, 8.002, 19.85], [7.395, 6.605, 19.475], [9.241, 5.555, 19.612], [5.706, 1.686, 23.551], [5.341, 10.011, 13.046], [2.209, 6.934, 23.54], [0.478, 6.691, 19.422], [5.711, 6.937, 23.542], [3.96, 5.641, 23.171], [3.436, 1.304, 16.109], [3.958, 4.168, 21.782], [9.209, 9.74, 23.603], [9.212, 1.684, 23.551], [5.747, 9.126, 17.592], [2.246, 5.777, 19.046], [2.251, 5.531, 16.876], [2.208, 1.682, 23.553], [8.577, 8.535, 14.77], [5.708, 4.496, 23.597], [3.727, 1.583, 19.5], [5.629, 2.58, 19.698], [6.983, 2.227, 14.466], [2.209, 3.051, 22.077], [0.461, 6.893, 21.587], [3.961, 6.894, 21.587], [2.213, 9.739, 23.598], [5.325, 2.666, 16.597], [9.213, 6.935, 23.544], [9.466, 0.341, 19.353], [3.97, 8.023, 17.87], [0.461, 1.641, 21.595], [9.295, 2.873, 19.915], [8.387, 6.623, 14.887], [9.209, 3.054, 22.076], [4.06, 6.675, 19.409], [3.958, 1.642, 21.595], [5.714, 8.305, 22.068], [7.419, 5.24, 17.826], [3.963, 0.389, 23.178], [3.966, 9.421, 21.784], [0.047, 2.452, 17.646], [8.999, 9.194, 18.294], [0.461, 4.168, 21.785], [2.845, 9.402, 18.647], [0.19, 2.477, 15.606], [7.662, 1.528, 19.423], [9.508, 1.192, 14.804], [1.922, 1.683, 14.844], [8.17, 1.205, 13.723], [2.641, 3.765, 13.87], [1.79, 3.942, 15.892], [2.935, 5.692, 14.565], [0.988, 8.829, 16.576], [1.719, 7.414, 15.795], [9.109, 8.06, 19.946], [8.05, 4.792, 14.48], [6.638, 8.788, 15.611], [4.191, 5.237, 17.575], [9.918, 8.406, 13.28], [0.452, 8.284, 18.18], [5.212, 9.318, 14.656], [4.798, 10.346, 16.042], [2.176, 10.042, 16.964], [0.295, 5.513, 17.627], [0.716, 3.712, 13.214]]}, "structure_after_r2SCAN": {"cell_angstrom": [10.5, 10.5, 29.0], "elements": "O O O Si O Si O Si O O O Si Si O Si O Si O O Si O O O Si Si O O O Si Si O Si O Si O Si O Si O Si O O Si O Si O O O O Si O O O O O O O O O O Si O Si O Si O O O O O Si O O O O O Hf O Hf Hf Hf Hf O O O O Hf O O Hf O O Hf O O Hf O O Hf O O O Hf O O O O Hf O Hf Hf O O O Hf O Hf O Hf O Hf O O Hf O O O O O O O O O O Hf Hf O Hf O Hf O O Hf O Al Zr Zr O O Al Zr O O Al O O Zr O O O O Al O O O O", "tags": "0001011001011100000101101101110001101010100110110100101011000011010100011111211122112121222222122211211121212212221112121112222121121121221221121111111111111111111111", "positions_angstrom": [[5.747, 2.725, 7.741], [1.735, 3.892, 5.772], [0.318, 4.396, 7.919], [6.308, 3.042, 9.201], [6.294, 5.914, 7.601], [5.735, 2.956, 15.268], [2.644, 4.626, 9.587], [0.259, 4.372, 6.291], [9.318, 0.576, 5.511], [6.192, 4.516, 15.457], [5.131, 6.697, 5.505], [0.472, 7.842, 12.196], [1.037, 4.894, 9.314], [3.462, 4.223, 12.005], [8.843, 1.992, 6.171], [10.344, 5.91, 5.888], [7.461, 5.685, 8.703], [9.013, 8.357, 6.15], [1.593, 8.544, 7.875], [6.734, 9.552, 12.181], [6.5, 4.325, 5.55], [5.444, 8.638, 9.983], [1.971, 7.916, 12.857], [5.953, 2.95, 6.152], [1.432, 8.019, 9.428], [6.541, 7.907, 12.115], [3.918, 0.04, 8.737], [0.174, 4.259, 10.556], [10.313, 4.688, 12.099], [4.136, 8.93, 9.083], [9.634, 3.344, 5.681], [9.035, 6.769, 6.352], [1.346, 0.962, 8.543], [3.958, 4.711, 10.561], [4.104, 8.232, 14.332], [6.416, 5.857, 5.972], [0.488, 8.5, 10.684], [2.049, 9.017, 6.392], [6.96, 1.716, 9.779], [10.226, 0.905, 8.574], [7.16, 6.525, 10.034], [4.352, 7.884, 7.844], [3.193, 3.701, 6.5], [0.99, 6.495, 9.24], [5.908, 7.266, 10.733], [0.735, 9.336, 5.535], [2.908, 8.38, 9.982], [4.681, 6.186, 10.776], [9.304, 1.963, 7.74], [8.125, 1.061, 10.685], [8.743, 6.346, 7.925], [9.842, 10.011, 7.847], [5.93, 5.773, 19.346], [4.4, 3.028, 5.587], [7.524, 10.055, 10.884], [3.531, 5.275, 6.981], [5.103, 3.687, 10.052], [0.189, 6.254, 12.134], [7.236, 1.981, 5.836], [2.794, 10.474, 6.5], [9.833, 9.723, 6.247], [7.792, 6.409, 5.397], [2.782, 7.424, 14.149], [8.242, 1.845, 12.056], [3.943, 6.858, 6.608], [9.617, 0.959, 10.052], [7.516, 4.09, 9.02], [8.788, 4.522, 12.623], [2.828, 7.73, 5.794], [3.059, 2.506, 7.622], [2.815, 0.906, 7.852], [7.398, 10.742, 18.023], [2.604, 8.434, 19.632], [2.287, 0.569, 19.4], [4.582, 10.706, 18.424], [9.4, 4.303, 15.593], [0.692, 6.008, 22.836], [7.774, 3.142, 17.619], [6.043, 4.453, 17.739], [0.931, 2.006, 19.054], [2.443, 8.673, 21.731], [7.691, 6.009, 22.836], [4.35, 2.731, 14.453], [9.89, 9.416, 15.988], [7.692, 7.261, 21.252], [7.803, 10.036, 13.397], [9.441, 8.672, 21.734], [2.721, 2.242, 17.572], [7.689, 4.537, 21.448], [5.938, 3.421, 21.738], [0.69, 9.788, 21.448], [9.44, 4.861, 23.263], [7.692, 0.757, 22.842], [7.689, 2.01, 21.26], [7.732, 8.254, 17.56], [0.691, 0.756, 22.842], [5.946, 10.11, 23.263], [2.441, 4.859, 23.265], [9.423, 4.503, 17.797], [2.424, 3.252, 19.718], [7.694, 9.79, 21.444], [5.974, 8.376, 19.482], [7.634, 6.97, 19.149], [9.444, 5.897, 19.36], [5.936, 2.053, 23.214], [5.405, 10.169, 12.822], [2.439, 7.301, 23.203], [0.671, 6.999, 19.15], [5.941, 7.304, 23.206], [4.19, 6.009, 22.834], [3.357, 1.388, 15.96], [4.188, 4.536, 21.446], [9.439, 10.108, 23.266], [9.442, 2.051, 23.214], [5.922, 9.427, 17.372], [2.418, 6.063, 18.789], [2.397, 5.736, 16.628], [2.438, 2.049, 23.216], [8.583, 8.634, 14.666], [5.938, 4.863, 23.26], [3.995, 1.982, 19.142], [5.852, 2.989, 19.43], [6.981, 2.335, 14.49], [2.439, 3.418, 21.74], [0.691, 7.26, 21.25], [4.191, 7.261, 21.25], [2.443, 10.107, 23.261], [5.215, 2.597, 16.784], [9.443, 7.302, 23.208], [9.726, 0.736, 18.981], [4.142, 8.33, 17.591], [0.691, 2.009, 21.258], [9.524, 3.237, 19.575], [8.26, 6.739, 14.612], [9.439, 3.421, 21.739], [4.234, 6.974, 19.1], [4.188, 2.01, 21.258], [5.944, 8.673, 21.731], [7.692, 5.62, 17.531], [4.193, 0.756, 22.841], [4.196, 9.789, 21.447], [0.107, 2.761, 17.304], [9.212, 9.566, 18.018], [0.691, 4.536, 21.448], [3.009, 9.718, 18.417], [0.236, 2.73, 15.281], [7.915, 1.893, 19.098], [9.513, 1.392, 14.664], [1.974, 1.842, 14.578], [8.127, 1.302, 13.661], [2.729, 3.85, 13.767], [1.959, 4.089, 15.742], [3.058, 5.831, 14.355], [1.099, 9.001, 16.295], [1.829, 7.591, 15.538], [9.305, 8.423, 19.643], [7.982, 4.884, 14.412], [6.631, 8.938, 15.404], [4.32, 5.494, 17.346], [9.949, 8.536, 13.206], [0.623, 8.568, 17.919], [5.23, 9.496, 14.441], [4.858, 10.571, 15.771], [2.27, 10.218, 16.713], [0.473, 5.809, 17.351], [0.725, 3.85, 13.204]]}, "run_times": ["melt and quench of 2 cells with the learned potential PET-MAD, 64 runs (166 atoms): 2,160 to 4,729 s each on 4 vCPUs (Intel Xeon).", "r²SCAN relaxation, 128 runs (166 atoms): 83 to 837 s each on 16 vCPUs (AMD EPYC, Intel Xeon).", "HSE06 single point, 4 runs (166 atoms): 379 to 714 s each on 16 vCPUs (AMD EPYC, Intel Xeon)."]}